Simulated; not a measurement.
{"film": "amorphous In–Zn oxide (In:Zn = 5:1)", "defect": "a doubly ionised oxygen vacancy", "series": "Oxygen vacancies in whole cells of amorphous In–Ga–Zn oxides, from film to film", "method": "Plane-wave PAW DFT in our DFT code, at the one k-point (¼, ¼, ¼) and at the film's own fixed lattice. r²SCAN found the structures, with the middle of a smooth cutoff at 330 eV in the searches and then at 540 eV. HSE06, DD-PBE0 and HISS are single points at those structures, at 510 eV. DD-PBE0 has 1/ε∞ = 0.244 of exact exchange, by the film's calculated ε∞, and HISS is a double range-separated hybrid. An even number of electrons was relaxed without spin, and then tested for a lower magnetic state in r²SCAN, but not in the hybrids. \"HSE06, relaxed\" has each structure converged again in HSE06. The search alone was at the k-point (½, ½, ½). A site is named by the metals about its O in the perfect film. A vacancy's site is the O's place that is left over when all O are matched to those by the least movement. The vacancy was relaxed at every O, and again with each near O halfway into it. Further starts came from a learned potential, which relaxed nine hard shakes at every O, and annealed the 16 lowest sites for 16 ps at up to 900 K. The neutral vacancy was relaxed at every O and about the lowest ionised forms, with metals drawn together, but had no anneal of its own, which may raise the level. A neutral form counts only if it keeps its electrons, though one that gives them to the conduction band may lie lower. A minimum or a hop wasn't kept if its atoms that move over 0.5 Å (16 or more, for a neutral form) form a chain across the cell, and so join their own images. A glass can relax for good when it's disturbed. So at low or limiting minima the defect was undone and the film relaxed, and any gain of over 0.05 eV was added back there, and at each minimum that is nearer to that film than to the first. That test can miss a gain, so a low site may still owe some of its depth to one. It can also find a gain that a form hadn't taken, which puts that form too high. A vacancy's O was put back in its own place and in other holes, 24 of them for the lowest sites. A minimum's chain across the cell was counted from the first film. But once the search had ended, up to two refused minima of charge +2 were tested further, if they lay over 0.05 eV under the lowest and had no chain as counted from a film that had relaxed for good. Each was kept if it stayed that low after more tests for a gain, and also after allowing for its change against plain vacancies in a cell four times as large. A gain that those tests found was also added back at any kept minimum that is nearer to its film than to every earlier one. The table's energies are r²SCAN single points at 540 eV on the search's structures. An O's lowest minimum may also be one that the search for hops came upon, and the low sites were searched hardest. The cell's lowest were relaxed again at 540 eV. A linear fit of ours, of the hybrids' energies to interatomic distances, then picked any further minima of charge +2 that a hybrid might put under the lowest, and up to three of those were converged too. One was passed over if it lay in another relaxed film, or if its own or a neighbour's undoing showed a gain in r²SCAN, or by that fit one of over half its depth in a hybrid. No value is the fit's. A formation energy has the Fermi level at the same method's conduction edge, with the atoms at rest, counts O from ½O₂ and H from ½H₂, and has Kumagai and Oba's correction for a charge's images, as the mean over the cell's converged structures at that charge. The level is the Fermi level at which the lowest forms that were found at the two charges tie, wherever they lie in the cell. It's counted from that edge, so one in the gap is negative. Lengths, charges and harmonic wavenumbers are r²SCAN's. In, Ga and Zn count as bonded to O within 2.65, 2.35 and 2.5 Å, and to H within 2.45, 2.2 and 2.25. A bond to O is broken or made if it passes that by 0.15 Å on both sides.", "film's_making": "The film is modelled by 7 cubic, periodic and stoichiometric cells of 174 atoms, with no surface and no hydrogen of their own. A learned potential cooled each from a melt, at 30 K/ps from 1,900 to 700 K, at no pressure. Most compositions were cooled more slowly, but those like this one then tend to crystallise. 1 more of this film's cells was dropped for beginning to crystallise. r²SCAN relaxed the cells to zero pressure, though a cube keeps a shear stress of about 1 GPa, and aged them: it put a vacancy (neutral, and +2) or a proton at each O, or a hydride beside each metal atom, relaxed, undid that and relaxed again, and kept any form that was over 0.04 eV lower with no O–O or metal–metal bond. A wider search can still find lower ones. A sputtered or ALD film isn't made so, and its structure may differ.", "known_errors": "In six cells of different compositions, r²SCAN's search for the ionised vacancy went on with more starts at every O, about 65% more hops and a longer anneal at 1,000 K, which lowered the lowest site in two, by 0.05 and 0.15 eV (2 and 10% of the long-range barrier). None of those cells was of lowered density. A minimum that is nearer to several relaxed films than to the first takes the greatest of their gains, which may be too much. At the search's own sites every method takes r²SCAN's gain, which the lowest has in about a third of the cells. Some of a site's depth in a hybrid may be a gain of the film's that r²SCAN lacks. The remaining tests were of defects at single sites in such films. Forms in five compositions were relaxed again in cells eight times as large, in r²SCAN at the lower cutoff and with no new search. Some bare vacancies then gave their electrons to the band, and fell by 0.4 to 1.5 eV (30% of r²SCAN's gap or more), so the small cell can hold forms that a film wouldn't. They were all three neutral ones whose filled level lay within 0.3 eV of the conduction edge, three of 13 from there to 0.7, and seven of nine at +1 within 0.6, but none of 13 deeper forms. With electrons kept at the defect, 39 levels moved by 0.05 eV (root mean square; 4% of that gap), and 81 formation energies by 0.06, but 20 others, in which more than five atoms move over 0.5 Å, by 0.18 (15%). At the same structures, 16 r²SCAN levels differed in VASP by 0.04 eV, and 40 formation energies by 0.07 (root mean squares; 3 and 5% of the gap). From each method's conduction edge, 29 levels lay on average 0.57 eV higher in r²SCAN than in the RPA with G₀W₀'s edge, and 0.40 higher in HSE06 (19 and 14% of G₀W₀'s gap). DD-PBE0's and HISS's differed from the RPA's by 2 and 5% of it (root mean squares), though their gaps are 17% wider.", "lab_check": "We found no measured thermodynamic level or formation energy of this defect in an amorphous film, so those and their trends with composition are unchecked. In crystalline ZnO, each method makes the vacancy deep, with no stable +1 charge, as is observed. Its filled level's depth there was 32% (1.0 eV) less than its absorption peak's energy in HSE06, which misses our bar of 0.8 eV, and 9 to 11% less in DD-PBE0 and HISS. With no bar set, 53 neutral vacancies' filled levels in amorphous InGaZnO₄ were compared with the mean optical depths of states in two sorts of transistor, which were put down to vacancies only by comparison with DFT. On average HSE06's were 17 and 31% too shallow, DD-PBE0's 36 and 13% too deep, and HISS's within 15%. HSE06's gap of amorphous InGaZnO₄ is 21% under measured ones, and DD-PBE0's and HISS's are 8 to 9% over.", "cell": {"name": "cell 1", "atoms": "In60 Zn12 O102", "side_Å": 13.3, "film's_density_g/cm³": 6.63, "defects_per_cm³": "4e+20"}, "table_in_r²SCAN": {"columns": "the O that was taken out and its metals; after a plain relaxation, the O whose place is vacant, the furthest move of an atom in Å and the energy; and the energy of the lowest minimum that was found with the first O's place vacant. Energies are in eV, over the table's lowest.", "rows": ["72 In4 72 0.7 1.65 1.55", "73 In4 73 0.9 1.44 1.44", "74 In3Zn 74 0.9 1.28 0.45", "75 In3Zn 75 0.7 2.32 2.32", "76 In4 76 0.5 1.19 1.12", "77 In2Zn 77 0.8 2.45 2.45", "78 In4 80 2.2 0.96 1.05", "79 In4 79 1.0 0.68 0.66", "80 In3 80 0.5 0.99 0.85", "81 In3Zn 162 1.5 0.00 none", "82 In3Zn 82 0.6 1.12 1.01", "83 In4 83 1.1 3.11 3.11", "84 In2Zn2 84 0.6 2.45 1.65", "85 In4 85 1.2 1.28 1.24", "86 In3Zn 86 0.6 1.14 0.78", "87 In4 87 1.1 1.64 1.64", "88 In3Zn 88 1.0 1.97 1.97", "89 In3 89 1.7 0.52 0.52", "90 In3Zn 90 0.6 2.03 1.93", "91 In3Zn 91 1.3 0.70 0.70", "92 In4 92 0.7 1.63 1.63", "93 In4 93 0.8 2.68 2.39", "94 In4 94 0.6 1.69 1.69", "95 In3 95 1.2 0.65 0.53", "96 In4 96 1.4 1.36 1.10", "97 In5 97 0.4 1.76 1.76", "98 In3 98 0.8 2.32 2.32", "99 In4 79 2.6 0.66 none", "100 In3Zn 100 0.8 1.68 1.43", "101 In3Zn 155 2.0 1.53 1.54", "102 In3Zn 102 0.8 2.24 2.24", "103 In3Zn 103 0.5 1.66 1.59", "104 In3Zn 104 1.2 1.52 1.17", "105 In2Zn2 105 0.7 2.57 2.57", "106 In2Zn2 106 1.1 1.73 1.73", "107 In3 107 1.4 1.37 1.37", "108 In4 108 0.6 2.15 2.12", "109 In3Zn 151 1.6 1.42 2.22", "110 In3 110 0.7 1.42 1.20", "111 In3Zn 126 2.6 0.73 1.37", "112 In2Zn2 112 0.6 1.21 1.21", "113 In4 113 0.8 2.05 2.05", "114 In4 114 0.7 0.43 0.37", "115 In3 115 1.0 2.18 2.18", "116 In2Zn 116 0.9 1.51 1.41", "117 In4 117 0.6 1.57 1.54", "118 In2Zn2 118 0.8 1.61 1.28", "119 In3 119 0.7 1.52 1.52", "120 In3 120 0.5 1.37 1.20", "121 In3Zn 121 0.5 1.74 1.56", "122 In3 114 2.4 0.77 none", "123 In4 123 0.5 2.44 2.44", "124 In4Zn 124 0.5 0.84 0.68", "125 In4 162 2.8 0.00 none", "126 In3 126 0.8 0.72 0.72", "127 In5 162 2.5 0.00 none", "128 In3Zn 128 0.8 1.30 1.24", "129 In2Zn 129 1.0 1.17 1.17", "130 In3Zn 91 2.2 0.70 1.03", "131 In4 131 0.9 1.22 1.22", "132 In3 132 0.3 1.93 1.43", "133 In4 133 1.0 1.89 1.85", "134 In3 134 1.4 2.23 2.23", "135 In4 135 0.6 2.25 2.25", "136 In4 143 1.6 0.58 1.57", "137 In3 80 1.9 1.37 none", "138 In2Zn2 138 1.0 1.70 1.67", "139 In4 139 0.8 1.02 1.02", "140 In3Zn 140 0.5 1.89 1.89", "141 In3 91 1.7 0.70 0.55", "142 In3Zn 165 1.7 0.58 1.09", "143 In4 143 1.1 0.53 0.53", "144 In3Zn 144 0.8 1.87 1.87", "145 In4 145 1.1 1.41 1.41", "146 In3 146 0.6 1.69 1.59", "147 In4 147 1.0 1.19 1.12", "148 In4 148 0.8 1.81 1.79", "149 In3Zn 149 0.6 2.33 2.33", "150 In4 91 3.4 0.71 none", "151 In4Zn 151 0.6 1.29 1.29", "152 In3Zn 152 0.7 1.67 1.43", "153 In3 153 0.4 1.87 1.84", "154 In3 154 0.7 1.42 1.40", "155 In4Zn 155 0.6 1.61 1.53", "156 In3 156 0.7 1.41 1.35", "157 In3Zn 124 2.8 0.81 1.57", "158 In4 158 0.9 1.45 1.30", "159 In4 159 0.6 3.08 3.06", "160 In3Zn 160 0.8 1.16 1.09", "161 In2Zn 161 0.9 1.22 1.22", "162 In3Zn 162 0.6 0.30 0.00", "163 In3Zn 163 1.3 2.52 2.52", "164 In3 164 1.2 2.06 2.06", "165 In3 165 1.1 0.62 0.29", "166 In3 166 0.8 1.13 0.96", "167 In4 167 0.9 1.16 1.13", "168 In3Zn 168 0.7 1.34 1.25", "169 In2Zn2 169 1.2 1.43 1.43", "170 In2Zn2 170 0.8 1.45 1.45", "171 In4 131 2.0 1.22 2.09", "172 In3Zn 172 0.7 1.52 1.49", "173 In4 173 0.8 1.25 1.25"], "after_a_plain_relaxation": {"mean_eV": 1.44, "standard_deviation_eV": 0.64, "mean_by_metals_eV": {"In4Zn": "1.25 at 3 sites", "In3": "1.38 at 22 sites", "In3Zn": "1.42 at 29 sites", "In4": "1.45 at 34 sites", "In2Zn": "1.59 at 4 sites", "In2Zn2": "1.77 at 8 sites"}}}, "cell's_gap_eV": {"r²SCAN": 0.87, "HSE06": 1.89, "DD-PBE0": 2.52, "HISS": 2.82, "HSE06, relaxed": 1.94}, "lowest_at_charge_+2": [{"site": "O 162 (In3Zn)", "its_metals_in_the_perfect_film_(and_how_many_O_each_has)": "Zn at 1.93 Å (5 O), In at 2.07 Å (6 O), In at 2.12 Å (6 O), In at 2.59 Å (6 O)", "film's_change": {"furthest_move": "O by 1.24 Å", "move_over_0.5_Å": "3 O, 2 In and 1 Zn", "bonds_broken": "7 In–O", "bonds_made": "4 In–O and 2 Zn–O"}, "atoms_within_3.5_Å_xyz": "O 1.41 -0.54 0.08; Zn 1.33 1.10 -1.07; In 0.33 -0.46 2.13; In -1.47 0.12 -1.75; O -0.44 2.00 -1.54; O -1.18 -1.99 -1.11; In 1.03 -2.09 -1.38; O 0.46 -0.46 -2.67; O -0.86 1.35 2.28; O -0.17 -2.46 1.73; O -2.95 0.62 -0.44; Zn -1.86 -2.35 0.77; O 2.15 0.65 2.40", "formation_energy_eV": {"r²SCAN": 0.98, "HSE06": 1.14, "DD-PBE0": 1.71, "HISS": 2.28, "HSE06, relaxed": 1.22}}, {"site": "O 162 (In3Zn)", "its_metals_in_the_perfect_film_(and_how_many_O_each_has)": "Zn at 1.93 Å (5 O), In at 2.07 Å (6 O), In at 2.12 Å (6 O), In at 2.59 Å (6 O)", "film's_change": {"furthest_move": "O by 1.27 Å", "move_over_0.5_Å": "3 O, 3 In and 1 Zn", "bonds_broken": "8 In–O", "bonds_made": "4 In–O and 2 Zn–O"}, "atoms_within_3.5_Å_xyz": "O 1.39 -0.52 0.08; Zn 1.30 1.12 -1.07; In 0.33 -0.44 2.13; In -1.48 0.13 -1.74; O -1.18 -1.98 -1.10; O -0.48 2.02 -1.54; In 1.03 -2.07 -1.38; O 0.45 -0.44 -2.66; O -0.86 1.37 2.29; O -0.16 -2.45 1.74; O -2.95 0.62 -0.43; Zn -1.85 -2.34 0.78; O 2.15 0.67 2.40", "formation_energy_eV": {"r²SCAN": 1.04, "HSE06": 1.18, "DD-PBE0": 1.75, "HISS": 2.3, "HSE06, relaxed": 1.24}}, {"site": "O 162 (In3Zn)", "its_metals_in_the_perfect_film_(and_how_many_O_each_has)": "Zn at 1.93 Å (5 O), In at 2.07 Å (6 O), In at 2.12 Å (6 O), In at 2.59 Å (6 O)", "film's_change": {"furthest_move": "O by 1.29 Å", "move_over_0.5_Å": "2 O and 1 In", "bonds_broken": "3 In–O", "bonds_made": "3 In–O and 1 Zn–O"}, "atoms_within_3.5_Å_xyz": "O 1.32 -0.54 0.06; Zn 1.22 1.13 -1.04; In 0.07 -0.44 2.11; In -1.55 0.09 -1.71; O -0.57 2.02 -1.52; O -1.21 -2.03 -1.13; In 1.02 -2.08 -1.40; O 0.39 -0.44 -2.66; O -0.86 1.50 2.38; O -2.31 -0.95 1.82; O 0.00 -2.53 1.80; Zn -1.68 -2.49 0.79; O -3.00 0.72 -0.42; O 2.01 0.58 2.36", "formation_energy_eV": {"r²SCAN": 1.19, "HSE06": 1.4, "DD-PBE0": 1.96, "HISS": 2.59, "HSE06, relaxed": 1.24}, "notes": ["Converging it again in HSE06 moved an atom by 0.6 Å, to the same structure as another site, so the two count once in relaxed HSE06."]}], "lowest_at_charge_0,_from_227_starts": [{"site": "O 95 (In3)", "trapped_electrons": {"of_the_highest_filled_level": "In with 3 O has 23% (and gains 0.72 e), In with 5 O has 13% (and gains 0.39 e)", "closest_of_those_metals": "In–In at 2.79 Å, against 3.44 in the perfect film"}, "film's_change": {"furthest_move": "In by 1.02 Å", "move_over_0.5_Å": "3 In, 1 O and 1 Zn", "bonds_broken": "4 In–O", "bonds_made": "3 In–O and 1 Zn–O"}, "atoms_within_3.5_Å_xyz": "In 0.29 -0.17 1.13; In -1.43 -0.13 -1.07; O 2.41 0.00 0.67; O -0.58 1.46 -2.12; O -0.43 -1.52 -2.51; In 2.60 -0.99 -1.15; O 0.74 -1.95 2.17; O 0.75 1.24 2.68; O -2.34 -2.02 -0.32; O 1.40 -2.69 -0.91; O -0.32 3.29 0.39; O -2.21 1.36 2.19; O 2.09 0.12 -2.77", "formation_energy_eV": {"r²SCAN": 2.31, "HSE06": 1.98, "DD-PBE0": 1.99, "HISS": 2.24, "HSE06, relaxed": 1.98}, "notes": ["Here, in r²SCAN, the highest filled level lies over the conduction edge or within 0.3 eV of it, so in a larger cell the band may take its electrons."]}, {"site": "O 156 (In3)", "trapped_electrons": {"of_the_highest_filled_level": "In with 5 O has 21% (and gains 0.65 e), In with 5 O has 14% (and gains 0.41 e)", "closest_of_those_metals": "In–In at 2.88 Å, against 3.53 in the perfect film"}, "film's_change": {"furthest_move": "Zn by 0.54 Å", "move_over_0.5_Å": "1 Zn", "bonds_broken": "1 In–O and 1 Zn–O", "bonds_made": "1 In–O and 1 Zn–O"}, "atoms_within_3.5_Å_xyz": "In 0.42 -1.00 -1.11; In 1.31 0.58 1.12; In -2.12 -0.26 1.02; O -0.65 0.37 2.33; O -1.86 -1.79 -0.31; O 1.13 2.47 0.10; O 1.06 0.67 -2.77; O -2.68 1.51 0.13; O 0.59 -3.06 -0.53; O -0.88 -1.49 -2.88; O 2.70 -1.18 -1.73; O 1.88 -0.87 2.75; In 1.69 2.43 -1.87", "formation_energy_eV": {"r²SCAN": 2.44, "HSE06": 2.24, "DD-PBE0": 2.25, "HISS": 2.67, "HSE06, relaxed": 2.26}}, {"site": "O 136 (In4)", "trapped_electrons": {"of_the_highest_filled_level": "In with 3 O has 23% (and gains 0.67 e), In with 4 O has 12% (and gains 0.34 e)", "closest_of_those_metals": "In–In at 2.82 Å, against 3.37 in the perfect film"}, "film's_change": {"furthest_move": "O by 0.78 Å", "move_over_0.5_Å": "3 O and 1 In", "bonds_broken": "2 In–O", "bonds_made": "1 In–O"}, "atoms_within_3.5_Å_xyz": "In -1.65 0.55 -0.23; In 0.42 -0.56 -1.79; O 0.24 0.57 2.02; In 1.14 2.00 0.66; O -0.55 2.40 -0.63; O -2.47 -1.01 1.07; O -0.84 -2.73 -0.57; In -0.98 -1.36 2.57; O 2.53 1.70 -0.85; O 0.41 -2.67 1.87; O 2.38 -1.46 -1.75; O -2.41 1.82 1.46", "formation_energy_eV": {"r²SCAN": 2.5, "HSE06": 2.25, "DD-PBE0": 2.26, "HISS": 2.65, "HSE06, relaxed": 2.28}}], "level_(+2/0)_from_the_conduction_edge_eV": {"r²SCAN": 0.67, "HSE06": 0.42, "DD-PBE0": 0.14, "HISS": -0.02, "HSE06, relaxed": 0.38}, "methods_agree_on_its_sign": false, "notes": ["In the search, the defect was undone at 46 minima of charge +2, and gains of up to 0.44 eV were added back at 1 of all 450.", "Of the minima that the fit picked, 2 were passed over for a likely gain of the film's, which wasn't added back."], "run_times": ["rough r²SCAN relaxations of a search, in our DFT code, 89 runs (173 atoms): 198 to 714 s each on 8 vCPUs (AMD EPYC, Intel Xeon).", "relaxations with a learned potential, and not DFT, 2 runs (173 atoms): 107 to 120 s each on one shared H100.", "anneals by molecular dynamics, and relaxations with a learned potential, and not DFT, 2 runs (173 atoms): 364 to 388 s each on one shared H100.", "r²SCAN single points at the search's sites, with the search for lower states, in our DFT code, 7 runs (173 atoms): 30 to 106 s each on one H200.", "rough r²SCAN relaxations of a search, in our DFT code, 30 runs (173 to 174 atoms): 17 to 61 s each on one H200.", "r²SCAN relaxation and single point, in our DFT code, 9 runs (173 to 174 atoms): 12 to 19 s each on one H200.", "single points in HSE06, DD-PBE0, HISS, with the search for lower states, in our DFT code, 20 runs (173 to 174 atoms): 37 to 85 s each on one H200.", "HSE06 relaxation and single point, in our DFT code, 9 runs (173 to 174 atoms): 21 to 29 s each on one H200.", "single points in r²SCAN, HSE06, DD-PBE0, HISS, with the search for lower states, in our DFT code (174 atoms): 143 s on one H200.", "single points in HSE06, with the search for lower states, in our DFT code (174 atoms): 45 s on one H200.", "the whole cell's rough r²SCAN force constants, by finite differences, in our DFT code, 16 runs (173 atoms): 119 to 183 s each on one H200.", "r²SCAN saddle search and single point, in our DFT code, 11 runs (173 atoms): 12 to 18 s each on one H200.", "HSE06 saddle search and single point, in our DFT code, 10 runs (173 atoms): 31 to 45 s each on one H200.", "the molecule O₂ in each method, in our DFT code (2 atoms): 76 s on one H200."]}